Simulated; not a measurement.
{"formula": "Na3GaCr3O8", "space_group": "R-3m", "property": "band gap", "method": {"name": "HSE06, without phonons or spin–orbit coupling", "program": "dft", "known_error": "In our tests on 44 magnetic insulators of 3d metals, HSE06 missed the measured gap, mostly an edge of absorption, by 0.7 eV on average, and was usually too wide."}, "notes": ["HSE06 can hold up moments and open a false gap in a compound that is really a metal, as many with one d electron or a mixed valence are.", "Coordinates of k are in the reciprocal axes of the conventional cell.", "The remaining notes are on the crystal's structure and ground state.", "r²SCAN+U can choose the wrong magnetic order, or give one to a crystal that really has none."], "caution": "Some of these results are doubtful; see the notes after them.", "structure": {"cell": {"a": 5.887, "c": 16.081}, "sites": [["Na", "9d", 0.5, 0, 0.5], ["Ga", "3a", 0, 0, 0], ["Cr", "9e", 0.5, 0, 0], ["O", "6c", 0, 0, 0.2682], ["O", "18h", 0.1656, 0.8344, 0.6036]], "relaxed_in": "r²SCAN+U (U = 1 eV on Cr)", "starting_structure": "a calculated one from the Alexandria database"}, "values": {"band_gap_eV": 0.83, "gap_type": "direct", "valence_top_at": "zone-boundary point k = (0, 0.5, 1)", "conduction_bottom_at": "zone-boundary point k = (0, 0.5, 1)", "least_direct_gap_eV": 0.83, "sizes_of_the_largest_moments_within_atomic_spheres_μB": {"Cr": 2.44}}, "ground_state": {"method": "r²SCAN+U", "program": "dft", "energy_above_hull_meV_per_atom": 55, "band_gap_eV": 0.0, "magnetic_order": "ferromagnetic", "kind_of_order_is_decided_in_this_method": false}, "notes_on_the_results": {"notes": ["Those differ slightly, which adds to the error of any difference between the runs, and can by itself fail a check.", "Both edges belong to the majority spin.", "The structure was relaxed as a metal's, since r²SCAN+U leaves it no gap.", "The remaining notes are on the crystal's structure and ground state.", "The crystal's relaxation began in space group C2/m with 15 atoms in the primitive cell, and ended within 0.03 Å of the higher symmetry of space group R-3m.", "The magnetic order is undecided, since the lowest states are too close to rank with confidence.", "The ground state's Fermi level lies about 0.2 eV below a gap of about 2.8 eV, with 1 hole between them for every 15 atoms.", "The crystal comes out as a metal with its U, which suits insulators: a U favours moments, and an order of charges or orbitals that would open a gap can be missed."]}, "run_times": {"this_property": ["HSE06 single point with band energies, 2 runs (15 atoms, 100 k-points, spin-polarised): 17 min (bands at 15 k-points) and 18 min (bands at 5 k-points) on 16 vCPUs (Intel Xeon).", "PBEsol+U single point, 6 runs (15 atoms, 16 k-points, spin-polarised): 8 to 18 s each on 4 vCPUs (Intel Xeon), summing to 76 s.", "PBEsol+U search for the lowest filling of the orbitals (15 atoms, 16 k-points, spin-polarised, light settings): 72 s on 4 vCPUs (Intel Xeon).", "HSE06 single point with band energies (15 atoms, 100 k-points, bands at 15 k-points, spin-polarised): 2.9 min on 16 vCPUs (Intel Xeon).", "Together these used 10 vCPU-hours."]}}